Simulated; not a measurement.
{"formula": "Li2TeO4", "space_group": "P4_122", "property": "Seebeck coefficient against doping and temperature", "of": {"carriers": "holes"}, "method": {"name": "Boltzmann equation at a constant relaxation time, on HSE06's bands with spin–orbit coupling, as our own script fitted them to its levels and r²SCAN's", "program": "The DFT code and BoltzTraP2 26.3.1", "known_error": "In our only tests with gaps over 1 eV in r²SCAN, on three oxides and TiCoSb, whose gaps reach 2.2 eV, it fell short of all 14 measured coefficients, typically by a third. Our checks add no k-points between the lines that a note describes, so a value can occasionally be off by several times what they show, above all where many bands cross near an edge, as in a supercell."}, "notes": ["Each mass is that of one parabolic band with as many holes and the same conductivity or Seebeck coefficient.", "The values without an axis are for grains of all orientations side by side.", "While one sign of carrier conducts, the coefficient depends on how the relaxation time changes with energy, and not on its length. The second set of values has scattering in proportion to the density of states, which in doped crystals missed measurements by more, nearly always falling short, and sometimes had the wrong sign.", "Doping only moves the Fermi level in the static crystal's bands, which is crude at 10²¹ per cm³. Phonon drag and polarons are left out, and whether the crystal can be so doped or so heated isn't calculated.", "The remaining notes are on the crystal's structure and ground state.", "The gap in r²SCAN is typically 20 to 30% too narrow, by our tests."], "caution": "Some of these results are doubtful; see the notes after them.", "structure": {"cell": {"a": 6.036, "c": 8.305}, "sites": [["Li", "4a", 0, 0.2076, 0], ["Li", "4c", 0.2455, 0.2455, 0.375], ["Te", "4b", 0.5, 0.2299, 0], ["O", "8d", 0.0309, 0.2683, 0.7446], ["O", "8d", 0.2751, 0.4808, 0.9841]], "relaxed_in": "r²SCAN", "starting_structure": "a calculated one from the Materials Project"}, "values": {"net_doping_per_cm3": [1e+18, 1e+19, 1e+20, 1e+21], "seebeck_coefficient_microvolt_per_K": {"300 K": [770, 572, 374, 185], "600 K": [855, 656, 458, 262], "900 K": [892, 694, 496, 298]}, "seebeck_coefficient_with_scattering_by_density_of_states_microvolt_per_K": {"300 K": [718, 520, 322, 132], "600 K": [821, 623, 425, 232], "900 K": [873, 675, 476, 281]}, "seebeck_coefficient_by_axis_microvolt_per_K": {"a": {"300 K": [758, 560, 362, 171], "600 K": [836, 638, 439, 243], "900 K": [877, 678, 480, 282]}, "c": {"300 K": [845, 647, 449, 255], "600 K": [null, null, null, null], "900 K": [null, null, null, null]}}, "conductivity_over_relaxation_time_1e18_per_ohm_m_s": {"300 K": [0.0028, 0.028, 0.27, 2.4], "600 K": [0.0016, 0.016, 0.16, 1.5], "900 K": [0.0012, 0.012, 0.12, 1.2]}, "conductivity_over_relaxation_time_by_axis_1e18_per_ohm_m_s": {"a": {"300 K": [0.0036, 0.036, 0.35, 3.0], "600 K": [0.0019, 0.018, 0.18, 1.7], "900 K": [0.0013, 0.013, 0.13, 1.2]}, "c": {"300 K": [0.0011, 0.011, 0.11, 1.1], "600 K": [null, null, null, null], "900 K": [null, null, null, null]}}, "fermi_level_below_the_valence_band_top_eV": {"300 K": [-0.18, -0.12, -0.06, 0.01], "600 K": [-0.42, -0.3, -0.18, -0.06], "900 K": [-0.67, -0.49, -0.31, -0.13]}, "conductivity_mass_in_electron_masses": {"300 K": [10, 10, 10, 12], "600 K": [17, 17, 18, 19], "900 K": [23, 23, 23, 24]}, "seebeck_mass_in_electron_masses": {"300 K": [8.5, 8.5, 8.5, 8.4], "600 K": [8.2, 8.2, 8.2, 8.1], "900 K": [7.3, 7.3, 7.3, 7.2]}, "highest_power_factor_over_relaxation_time_1e10_W_per_m_K2_s": {"300 K": 8.1, "600 K": 10, "900 K": 11}, "doping_at_that_power_factor_per_cm3": {"300 K": 1e+21, "600 K": 1e+21, "900 K": 1e+21}, "seebeck_coefficient_at_that_power_factor_microvolt_per_K": {"300 K": 185, "600 K": 262, "900 K": 298}, "gap_of_these_bands_eV": 4.43}, "ground_state": {"method": "r²SCAN", "program": "dft", "energy_above_hull_meV_per_atom": 0, "magnetic_order": "none"}, "notes_on_the_results": {"notes": ["The holes are so heavy that they may hop rather than move in bands, which the calculation assumes.", "The bands are r²SCAN's, corrected by a fit to HSE06's own levels at 36 k-points. Near the edges the fit misses a point that is left out of it by about 4 meV, on average.", "The bands have a gap of 4.43 eV, against a gap of 3.27 eV in r²SCAN with spin–orbit coupling.", "Within 0.3 eV of their top, the valence bands have maxima at Z (one valley, shared by 2 bands), at Γ (one valley, 0.07 eV lower), at M (one valley, 0.12 eV lower), at R (2 valleys, 0.12 eV lower) and further off at other points. Valleys with a barrier of under 15 meV between them count as one. Where two bands cross, the interpolation can make the crossing look like a valley.", "The sums count the calculated bands' states within 1.2 eV of the band edges, with BoltzTraP2's limit on the Fermi function's argument (fd._FD_XMAX) set to 60. For the second set, our script finds the mean squared velocity at each energy in bins of 0.005 meV, on up to eight randomly shifted k-meshes.", "BoltzTraP2 interpolated the bands from 146 k-points that symmetry leaves distinct, and misses further points near the edges by about 1 meV. The crystal's lattice planes lie up to 8.3 Å apart, so each k-point near a band edge was put on a line of 12 across the zone, at right angles to those planes. As a check, the sums were repeated with lines of half as many, and with a Fourier series that is smoother from one line to the next, each time with other random shifts. That changes the given tables of Seebeck coefficients and conductivities by 5% or less, with a coefficient's size taken as at least 86 μV/K and at most 500. Any that it changes by over 5%, or doesn't give, is null, as is an axis's coefficient wherever its conductivity is. So is any mass or power factor that rests on one, or itself changes by over 10%, or whose best doping isn't settled.", "The highest power factor is sought among the dopings of 10¹⁷ to 10²¹ per cm³ that give the coefficient the carriers' own sign, and leave the Fermi level within 0.5 eV of the gap. At 300, 600 and 900 K it is still rising at one of those limits."]}, "run_times": {"this_property": ["r²SCAN+SOC single point with band energies, 4 runs (28 atoms, 36 k-points): from 16 s (bands at 3 k-points) to 38 s (bands at 40 k-points) on 16 vCPUs (AMD EPYC), summing to 1.7 min.", "Gaussian-process model of a hybrid's correction to the bands, 3 runs: 1 s each on 4 vCPUs (Intel Xeon), summing to 3 s.", "HSE06+SOC single point with band energies, 4 runs (28 atoms, 18 k-points, light settings): from 83 s (bands at 9 k-points) to 1.9 min (bands at 6 k-points) on 32 vCPUs, summing to 6.4 min.", "r²SCAN+SOC single point with band energies, 2 runs (28 atoms, 36 k-points): 2.0 min (bands at 55 k-points) and 2.1 min (bands at 54 k-points) on 16 vCPUs (Intel Xeon).", "BoltzTraP2, band interpolation and Boltzmann transport, 3 runs (28 atoms, 38 bands): from 33 s to 41 s (both of those: 146 irreducible k-points) on 4 vCPUs (AMD EPYC), summing to 1.9 min.", "BoltzTraP2, band interpolation and search for valleys (28 atoms, 38 bands, 43 irreducible k-points): 4 s on 4 vCPUs (AMD EPYC).", "Together these used 5.1 vCPU-hours."]}}